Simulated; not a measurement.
{"formula": "Al2W3O12", "space_group": "Pbcn", "property": "the optical frequencies, with the atoms that move in each", "method": {"name": "lattice dynamics at Γ, starting from the crystal as relaxed in r²SCAN+D3", "program": "our DFT code", "run_in": "r²SCAN+D3", "as_run": ["Our DFT code calculated the vibrations at Γ by perturbation theory in r²SCAN+D3, for the relaxed crystal."], "in_general": "The harmonic frequencies at the zone centre of the primitive cell are calculated in the ground state's own method and magnetic order, for a metal or an insulator. They leave out the longitudinal shift, anharmonicity and the rest of the zone, so they can't show that a crystal is stable. Against 15 or more crystals' measurements, r²SCAN's and HSE06's highest frequency was typically 2 or 3% off, more if soft. Our DFT code gives the force constants, or VASP the forces on displaced atoms, from which our own scripts take them. The scripts impose the crystal's symmetry and the acoustic sum rule, and find the modes."}, "notes": ["Our DFT code calculated the vibrations at Γ by perturbation theory in r²SCAN+D3, for the relaxed crystal."], "caution": "Some of these results are doubtful; see the notes after them.", "structure": {"cell": {"a": 12.507, "b": 9.046, "c": 9.119}, "sites": [["Al", "8d", 0.1203, 0.2503, 0.0356], ["W", "4c", 0, 0.5228, 0.25], ["W", "8d", 0.1451, 0.1002, 0.3781], ["O", "8d", 0.0197, 0.1784, 0.4221], ["O", "8d", 0.0615, 0.3668, 0.8857], ["O", "8d", 0.0987, 0.408, 0.1695], ["O", "8d", 0.1399, 0.0936, 0.9041], ["O", "8d", 0.174, 0.1341, 0.1907], ["O", "8d", 0.2437, 0.1792, 0.4927]], "relaxed_in": "r²SCAN+D3", "starting_structure": "a calculated one from the Materials Project"}, "values": {"lowest_optical_vibration_at_Γ_in_cm⁻¹": 15, "highest_vibration_at_Γ_without_the_longitudinal_shift_in_cm⁻¹": 1063}, "notes_on_the_results": {"notes": ["Optical vibrations at Γ in cm⁻¹, each with the element that has the largest share of its kinetic energy: 15 (85% O), 52 (50% O), 58 (61% W), 58 (62% W), 63 (62% W), 68 (63% W), 69 (63% W), 71 (59% W), 73 (62% W), 75 (63% W), 75 (57% W), 79 (71% W), 91 (62% O), 92 (62% W), 93 (63% O), 95 (86% O), 97 (63% O), 97 (49% W), 99 (64% W), 102 (48% O), 106 (66% W), 109 (64% W), 110 (74% W), 112 (76% O), 117 (56% W), 117 (58% W), 119 (74% W), 120 (74% W), 125 (72% W), 127 (61% W), 130 (65% W), 130 (51% W), 131 (79% W), 132 (61% W), 134 (73% W), 135 (74% W), 139 (54% O), 153 (70% O), 154 (91% O), 158 (57% O), 160 (54% O), 161 (49% W), 165 (66% W), 167 (74% O), 170 (85% O), 173 (54% W), 185 (77% O), 194 (82% O), 200 (76% O), 201 (87% O), 202 (76% O), 206 (81% O), 210 (85% O), 212 (75% O), 216 (77% O), 220 (91% O), 222 (83% O), 225 (93% O), 236 (82% O), 240 (82% O), 240 (83% O), 242 (87% O), 247 (90% O), 247 (93% O), 248 (85% O), 270 (82% O), 272 (85% O), 272 (97% O), 276 (95% O), 276 (75% O), 278 (79% O), 279 (86% O), 280 (89% O), 283 (77% O), 285 (91% O), 285 (67% O), 291 (87% O), 294 (75% O), 294 (79% O), 296 (95% O), 297 (78% O), 300 (79% O), 300 (90% O), 301 (79% O), 302 (89% O), 303 (89% O), 304 (91% O), 310 (82% O), 312 (92% O), 315 (84% O), 320 (88% O), 321 (82% O), 322 (83% O), 330 (93% O), 335 (90% O), 336 (76% O), 339 (87% O), 341 (89% O), 343 (86% O), 345 (85% O), 348 (92% O), 350 (91% O), 351 (76% O), 352 (82% O), 355 (89% O), 356 (84% O), 358 (81% O), 362 (70% O), 367 (97% O), 369 (78% O), 370 (90% O), 372 (90% O), 373 (65% O), 378 (96% O), 379 (77% O), 380 (90% O), 387 (95% O), 392 (90% O), 392 (83% O), 393 (78% O), 395 (94% O), 396 (91% O), 396 (89% O), 396 (83% O), 397 (74% O), 399 (88% O), 402 (95% O), 407 (84% O), 409 (75% O), 433 (73% Al), 435 (65% Al), 442 (59% Al), 442 (74% Al), 443 (70% Al), 444 (67% Al), 448 (64% Al), 451 (65% Al), 452 (64% Al), 452 (53% Al), 454 (56% Al), 456 (65% Al), 459 (51% Al), 460 (56% Al), 463 (57% Al), 476 (66% Al), 478 (53% Al), 481 (65% Al), 481 (70% Al), 487 (69% Al), 490 (51% Al), 505 (67% Al), 520 (69% Al), 522 (69% Al), 846 (89% O), 846 (90% O), 848 (90% O), 850 (90% O), 850 (90% O), 856 (89% O), 857 (89% O), 859 (89% O), 860 (90% O), 861 (90% O), 874 (90% O), 891 (90% O), 895 (90% O), 895 (91% O), 899 (91% O), 900 (90% O), 903 (91% O), 905 (91% O), 906 (91% O), 906 (91% O), 908 (91% O), 910 (91% O), 911 (90% O), 914 (91% O), 914 (90% O), 924 (91% O), 926 (91% O), 927 (91% O), 928 (91% O), 997 (94% O), 1002 (92% O), 1005 (96% O), 1016 (96% O), 1025 (95% O), 1036 (98% O), 1039 (95% O), 1039 (96% O), 1041 (98% O), 1044 (98% O), 1044 (95% O), 1046 (92% O), 1046 (97% O), 1048 (97% O), 1056 (96% O), 1057 (97% O), 1059 (98% O), 1063 (100% O), 1063 (95% O). In a polar crystal these are the transverse frequencies.", "The lowest frequency is too near zero to tell whether the crystal would distort, since for such a vibration a real one under 20 cm⁻¹ can't be told from an imaginary one.", "Each element's frequency in cm⁻¹, if one of its atoms moved in every primitive cell, all in step, with the other atoms held, as a root mean square over sites and directions: Al 424, W 322 and O 586. The root mean square of all the frequencies at Γ, with the three acoustic ones as zero, is 531 cm⁻¹."], "on_the_method": {"caveats": ["The lowest frequency is too near zero to tell whether the crystal would distort, since for such a vibration a real one under 20 cm⁻¹ can't be told from an imaginary one.", "D3's coefficients change steeply with this crystal's size, which may have given it a false cell, energy, modulus or magnetic order."]}}, "run_times": {"this_calculation": ["Our DFT code, r²SCAN+D3 DFPT Γ-point phonons with their ground state (68 atoms, 12 k-points): 7.7 min on 16 vCPUs (Intel Xeon)."]}}